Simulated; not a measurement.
{"formula": "LaIrSb", "space_group": "Pnma", "property": "plasma frequency and Fermi velocity", "method": {"name": "r²SCAN", "program": "The DFT code and BoltzTraP2 26.3.1", "known_error": "In our tests on 28 metals, its plasma frequencies missed the measured ones by 13% in the median and were mostly too high, most of all in the magnets Fe and FeSn, at 1.7 and 2.6 times the measured."}, "notes": ["BoltzTraP2 interpolated the bands from 141 irreducible k-points. The sums over the Fermi surface are at 300 K, without spin–orbit coupling. The plasma frequency is Drude's, unscreened. All electrons are taken to have one mean free path λ, which isn't calculated. Correlations that make electrons heavier are left out."], "caution": "The crystal's structure or ground state is in some doubt; see the notes after the results.", "values": {"plasma_frequency_eV": 3.01, "rms_fermi_velocity_1e5_m_per_s": 3.84, "resistivity_times_mean_free_path_1e-16_ohm_m2": 21.9, "lowest_plasma_frequency_eV": 2.18, "highest_plasma_frequency_eV": 4.02, "resistivity_times_mean_free_path_along_best_axis_1e-16_ohm_m2": 11.9, "resistivity_times_mean_free_path_along_worst_axis_1e-16_ohm_m2": 42.8}, "structure": {"cell": {"a": 7.572, "b": 4.639, "c": 7.98}, "sites": [["La", "4c", 0.0185, 0.25, 0.1911], ["Ir", "4c", 0.2995, 0.25, 0.9078], ["Sb", "4c", 0.1737, 0.25, 0.5857]], "relaxed_in": "r²SCAN", "starting_structure": "a calculated one from the Materials Project"}, "ground_state": {"method": "r²SCAN", "program": "dft", "energy_above_hull_meV_per_atom": 42, "magnetic_order": "none"}, "notes_on_the_results": {"notes": ["The plasma frequency is 4.02 eV along b, 2.51 along c and 2.18 along a, with a root mean square of 3.01. On their own k-mesh, these sums have 0.55 states per eV and atom at the Fermi level.", "The resistivity times λ is 11.9 × 10⁻¹⁶ Ω m² along b, 33.5 along c and 42.8 along a, with a harmonic mean of 21.9.", "The remaining notes are on the crystal's structure and ground state.", "Learned potentials relaxed some other structures of this formula and put them higher, and DFT didn't calculate them, so one may still be lower."]}, "run_times": {"this_property": ["r²SCAN single point with band energies, 3 runs (12 atoms, 160 k-points): from 16 s (bands at 60 k-points) to 29 s (bands at 320 k-points) on 16 vCPUs (AMD EPYC), summing to 71 s.", "BoltzTraP2, band interpolation and Boltzmann transport, 2 runs (12 atoms, 6 bands): 3 s (60 irreducible k-points) and 3 s (141 irreducible k-points) on 4 vCPUs.", "Together these used 19 vCPU-minutes."]}}